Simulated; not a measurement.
{"formula": "CrMnFeSi", "space_group": "F-43m", "property": "orbital make-up of the electronic states", "method": {"name": "r²SCAN, with Löwdin's projections of the states", "program": "our DFT code", "known_error": "In our tests on 61 crystals, our DFT code and VASP agreed within 0.05 eV on a centre and 1 point on a share nine times in ten, but another choice of orbitals often changes a share by 10 to 60% of itself, and typically moves a centre by 0.1 eV, or by 0.3 for an early metal's d and 0.7 for a metal's p."}, "notes": ["Our DFT code projects the states on free atoms' orbitals, made orthogonal by Löwdin's method, and our own script averages over energy, so counts and shares are approximate.", "A shell's centre is the mean energy of the middle 80% of its filled states, over all its element's atoms, and its marks are the means around their 10% and 90% points. Its count includes its share of the bonds, so a formally empty shell has one too.", "Energies are from the Fermi level, and states are counted down to −12 eV, or −17 for Cr 3d and Si 3p. A shell may have gaps between its marks, so its centre is a mean and needn't be a level. Weight in a distant band can pull a mark far out, and the centre too.", "Densities of states are of both spins, and are converged to about 5%, except beside narrow peaks and in dips. Those at the Fermi level are averaged over about 0.1 eV, so beside a steep edge they take in its tail.", "The rest of the states lies in shells that aren't named, such as most elements' outer s, or in no orbital, as between the atoms. Most metals' empty p shells aren't projected on, so their neighbours' counts and shares take in part of that weight.", "The remaining notes are on the crystal's structure and ground state.", "r²SCAN puts the magnetic metals Cr, Fe and Co too low in energy beside many of their compounds, so one that has been made can seem unstable, most of all where that element is among its competing phases.", "r²SCAN can give a metal moments that are too large, or that the real one lacks, and can choose the wrong order."], "values": {"filled_shells": {"Cr 3d": {"electrons_per_atom": 5.1, "centre_eV": -2.7, "lower_mark_eV": -5.3, "upper_mark_eV": -0.6}, "Mn 3d": {"electrons_per_atom": 6.1, "centre_eV": -2.13, "lower_mark_eV": -4.7, "upper_mark_eV": -0.6}, "Fe 3d": {"electrons_per_atom": 7.0, "centre_eV": -2.1, "lower_mark_eV": -4.4, "upper_mark_eV": -0.6}, "Si 3p": {"electrons_per_atom": 3.0, "centre_eV": -4.78, "lower_mark_eV": -6.6, "upper_mark_eV": -2.2}}, "states_at_the_fermi_level_per_eV_per_atom": 0.9, "mean_states_per_eV_per_atom_in_ranges_from_the_fermi_level": {"−1.5 to 0 eV": 1.13, "−0.3 to 0 eV": 0.84, "0 to 0.3 eV": 0.88, "0 to 1.5 eV": 0.98}, "shares_at_the_fermi_level_percent": {"Cr 3d": 50, "Fe 3d": 29, "Mn 3d": 15, "Si 3p": 3, "the rest": 4}, "states_at_the_fermi_level_per_eV_per_atom_of_its_element": {"Cr 3d": 1.81, "Mn 3d": 0.53, "Fe 3d": 1.04, "Si 3p": 0.1}}, "structure": {"cell": {"a": 5.568}, "sites": [["Cr", "4a", 0, 0, 0], ["Mn", "4c", 0.25, 0.25, 0.25], ["Fe", "4d", 0.75, 0.75, 0.75], ["Si", "4b", 0.5, 0.5, 0.5]], "relaxed_in": "r²SCAN", "starting_structure": "a calculated one from the Open Quantum Materials Database"}, "ground_state": {"method": "r²SCAN", "program": "our DFT code", "energy_above_hull_meV_per_atom": 177, "magnetic_order": "ferrimagnetic"}, "notes_on_the_results": {"notes": ["Within 1.5 eV of the Fermi level the density of states, per eV and atom and averaged over about 0.1 eV, is highest (2.13) at +1.15 eV. Within 1.5 eV of the Fermi level it is lowest (0.19) at +0.45 eV."]}, "run_times": {"this_property": ["Our DFT code, r²SCAN single point with density of states (4 atoms, 11×11×11 k-mesh, 20×20×20 k-mesh for the density of states, spin-polarised): 51 s on 4 vCPUs (AMD EPYC)."]}}